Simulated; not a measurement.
{"formula": "NbRh3Ga2", "space_group": "P4/mmm", "property": "plasma frequency and Fermi velocity", "method": {"name": "r²SCAN", "program": "The DFT code and BoltzTraP2 26.3.1", "known_error": "In our tests on 28 metals, its plasma frequencies missed the measured ones by 13% in the median and were mostly too high, most of all in the magnets Fe and FeSn, at 1.7 and 2.6 times the measured."}, "notes": ["BoltzTraP2 interpolated the bands from 546 irreducible k-points. The sums over the Fermi surface are at 300 K, without spin–orbit coupling. The plasma frequency is Drude's, unscreened. All electrons are taken to have one mean free path λ, which isn't calculated. Correlations that make electrons heavier are left out."], "structure": {"cell": {"a": 2.909, "c": 10.072}, "sites": [["Nb", "1a", 0, 0, 0], ["Rh", "1d", 0.5, 0.5, 0.5], ["Rh", "2h", 0.5, 0.5, 0.1905], ["Ga", "2g", 0, 0, 0.3423]], "relaxed_in": "r²SCAN", "starting_structure": "a calculated one from the Alexandria database"}, "values": {"plasma_frequency_eV": 5.24, "rms_fermi_velocity_1e5_m_per_s": 6.81, "resistivity_times_mean_free_path_1e-16_ohm_m2": 12.6, "lowest_plasma_frequency_eV": 4.87, "highest_plasma_frequency_eV": 5.42, "resistivity_times_mean_free_path_along_best_axis_1e-16_ohm_m2": 11.3, "resistivity_times_mean_free_path_along_worst_axis_1e-16_ohm_m2": 16.2}, "ground_state": {"method": "r²SCAN", "program": "dft", "energy_above_hull_meV_per_atom": 13, "magnetic_order": "none"}, "notes_on_the_results": {"notes": ["The plasma frequency is 5.42 eV in the ab plane and 4.87 along c, with a root mean square of 5.24. On their own k-mesh, these sums have 0.32 states per eV and atom at the Fermi level.", "The resistivity times λ is 11.3 × 10⁻¹⁶ Ω m² in the ab plane and 16.2 along c, with a harmonic mean of 12.6."]}, "run_times": {"this_property": ["r²SCAN single point with band energies, 4 runs (6 atoms, 512 k-points): from 12 s (bands at 98 k-points) to 18 s (bands at 320 k-points) on 4 vCPUs (AMD EPYC), summing to 64 s.", "r²SCAN single point with band energies (6 atoms, 512 k-points, bands at 546 k-points): 17 s on 16 vCPUs (AMD EPYC).", "BoltzTraP2, band interpolation and Boltzmann transport, 3 runs (6 atoms): from 13 s (9 bands, 98 irreducible k-points) to 14 s (9 bands, 243 irreducible k-points) on 4 vCPUs (Intel Xeon), summing to 40 s.", "Together these used 11 vCPU-minutes."]}}